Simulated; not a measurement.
{"material": "amorphous C₈₀B₁₅Si₅ at 2.995 g/cm³", "nominal_atomic_percent": {"B": 15.0, "C": 80.0, "Si": 5.0}, "how_its_cells_were_made": "Learned potentials (NEPs) cooled 6 melts of about 100 atoms (starting temperature 4600 to 5100 K) at 11 to 660 K/ps, at the stated density. Of several coolings of each, the amorphous one of lowest energy was annealed by the learned potential PET-MAD. The amorphous ones were 6 from NEP89. VASP, in r²SCAN+rVV10 without spin, then relaxed each glass's atoms at 0 K. Springs hindered gas molecules from forming while it was hot. The density is an input. So fast a quench leaves far more dangling bonds than a real film has, and the composition may really crystallise or unmix.", "cell": "Number 2 of 6. One cell's values scatter about the glass's.", "atoms_in_the_cell": {"B": 14, "C": 78, "Si": 5}, "structure": {"method": "A learned potential's quench, last relaxed in r²SCAN+rVV10 by our DFT code.", "cubic_cell_side_angstrom": 8.799, "positions_angstrom": {"B": [[7.79, 0.6, 4.61], [6.63, 7.99, 4.64], [0.42, 0.55, 3.49], [6.28, 5.06, 6.8], [0.17, 4.37, 6.53], [2.8, 2.74, 1.65], [0.59, 0.55, 5.32], [4.88, 6.76, 3.29], [2.41, 5.57, 3.16], [3.75, 7.98, 7.31], [0.52, 8.48, 0.81], [4.49, 4.99, 6.28], [7.75, 5.26, 1.9], [8.07, 2.42, 2.82]], "C": [[3.64, 5.11, 7.63], [7.95, 8.15, 3.42], [3.56, 3.77, 8.29], [1.27, 7.91, 5.33], [1.95, 6.4, 1.03], [7.03, 0.19, 6.09], [5.11, 1.47, 7.78], [1.6, 6.38, 8.32], [2.27, 3.05, 7.84], [8.76, 1.59, 7.46], [0.94, 3.27, 4.46], [7.07, 5.49, 5.51], [4.07, 8.55, 4.58], [3.18, 1.33, 6.35], [7.95, 8.19, 7.13], [6.21, 6.65, 5.23], [7.94, 2.28, 8.28], [0.75, 7.17, 1.64], [3.39, 4.07, 1.04], [2.2, 2.36, 6.43], [2.14, 2.11, 0.29], [2.45, 7.37, 6.15], [1.25, 3.67, 1.95], [7.01, 2.66, 1.57], [2.08, 5.91, 5.98], [0.13, 4.58, 8.24], [0.09, 6.09, 8.44], [2.13, 7.58, 7.7], [8.41, 6.42, 1.03], [6.66, 6.17, 7.8], [4.92, 3.06, 8.07], [6.31, 2.7, 6.12], [3.16, 0.47, 2.47], [0.76, 6.36, 5.3], [5.76, 0.16, 2.43], [8.07, 0.49, 1.24], [6.13, 1.38, 6.55], [7.24, 3.99, 1.02], [2.29, 3.02, 4.97], [7.94, 3.69, 8.59], [1.46, 8.7, 8.33], [8.41, 5.82, 6.11], [3.38, 6.87, 2.85], [2.67, 0.78, 8.74], [3.21, 1.8, 2.81], [0.27, 1.37, 2.13], [8.79, 3.13, 5.58], [0.67, 1.91, 6.24], [7.32, 3.08, 5.06], [2.97, 8.21, 3.47], [7.18, 4.52, 4.38], [7.24, 1.98, 4.07], [3.46, 8.75, 1.12], [0.54, 7.31, 3.15], [0.73, 5.97, 3.81], [3.07, 2.02, 4.21], [8.41, 4.93, 3.39], [1.14, 2.38, 1.32], [8.01, 6.66, 7.34], [3.27, 7.13, 1.3], [5.61, 3.7, 6.9], [7.17, 8.35, 2.11], [3.98, 7.56, 5.74], [2.22, 4.9, 1.68], [5.74, 0.95, 0.2], [7.07, 6.97, 1.28], [0.11, 0.19, 7.65], [3.61, 1.08, 5.07], [5.01, 0.27, 1.13], [5.34, 8.23, 3.72], [4.89, 6.41, 5.64], [1.53, 8.23, 3.88], [7.16, 1.51, 0.53], [6.14, 6.56, 0.21], [2.17, 5.38, 7.39], [3.7, 0.74, 7.56], [0.38, 3.62, 3.17], [1.34, 4.19, 7.6]], "Si": [[5.23, 3.78, 1.21], [5.9, 5.08, 3.05], [4.35, 6.51, 8.71], [5.83, 2.01, 2.9], [3.11, 4.76, 4.83]]}}, "density": {"method": "It's an input.", "g_per_cm3": 2.99}, "pressure": {"method": "The static pressure at that density, in r²SCAN+rVV10 by our DFT code.", "known_error": "It was within 1.5 GPa of VASP's in 19 films. It depends on the quench, and isn't a prediction of a deposited film's stress.", "gpa": 7.0}, "thermal_conductivity": {"method": "Calculated by the harmonic theory of Allen and Feldman, in r²SCAN+rVV10 without spin, by our plane-wave PAW DFT code. That relaxed the cell's atoms again at its volume, to 0.003 eV/Å, and found its force constants by perturbation theory, at 500 eV and the k-point (¼, ¼, ¼). They were interpolated to 4×4×4 wavevectors. The long-ranged forces of the Born charges are left out in this cell, where the filled and empty levels at that k-point, which may be a defect's, lie within 0.5 eV, and the levels there are smeared by 0.05 eV. A mode's diffusivity sums its couplings to the others by the heat flux, and we gave that sum's delta function a Gaussian's standard deviation of 2.8 meV, which is four spacings of the lower half of the modes. The modes have Bose–Einstein statistics, and the structure is frozen at every temperature. Anharmonicity, the long free paths of sound waves, any electrons' heat and a film's interfaces are left out.", "known_error": "It failed its check, and can read far too low. For 17 films of silicon nitride, silicon and carbon at room temperature, it gave a median 0.7 of the measured value, and 0.4 to 1.0 for eight in ten. It told them apart no better than one constant does. Hydrogenated silicon came out at a third of the measured value, and a bulk diamond-like carbon at under a tenth. Three carbon films read 0.8 to 1.5 at room temperature, and 0.4 to 0.9 at 100 K.", "cautions": ["Some of these results are doubtful; see the notes after them."], "at_300_k_w_per_m_k": 1.82, "along_x_y_and_z_at_300_k_w_per_m_k": [1.52, 1.93, 2.0], "by_temperature_w_per_m_k": {"100 K": 0.409, "150 K": 0.79, "200 K": 1.18, "250 K": 1.52, "300 K": 1.82, "400 K": 2.25, "500 K": 2.53, "600 K": 2.71}, "notes_on_the_results": {"cautions": ["In this cell, halving or doubling the Gaussian changes the value at 300 K by 10%.", "In this cell, halving or doubling the Gaussian changes the value at 100 K by 33%."]}}, "run_times": ["r²SCAN+rVV10 relaxation, perturbation theory and Allen–Feldman sums in our DFT code (97 atoms): 254 s on 16 vCPUs (AMD EPYC)."]}